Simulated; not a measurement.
{"step": "HBr* → Br* + H*", "face": "hexagonal MoSi₂(10-11)", "about": "Part of a network of reactions for the thermal atomic layer deposition of MoSi2 on itself. The slab was cut from the crystal at rev-vdW-DF2's lattice (a = 4.612, c = 6.600 Å), and is 6.8 Å thick, with its lowest 45% of atoms held and Si outermost. In rev-vdW-DF2 it had the lowest surface energy, by only 0.7%, of 24 endings of 6 low-index faces that aren't polar, each in its smallest cell, at chemical potentials midway between those of the film's equilibria with its two neighbouring solids. In rev-vdW-DF2's tests of this slab with Cl, CO and an adatom, a finer k-mesh than the energies' moved an energy of adsorption by up to 0.02 eV (1.5%), a wider cell (where the site was the same) by 0.02 eV (1.3%), and more held layers by 0.03 eV (2.0%), where the percentages are of those energies' mean size. The solid MoSi2 of a cycle's reactions is the usual form, against which this one's static energy is +0.028 eV an atom in rev-vdW-DF2. The film is taken to be this form of the crystal, though it may grow in another, or be amorphous.", "method": "Plane-wave PAW DFT in our DFT code. rev-vdW-DF2 made the structures and vibrations, from starts that learned potentials proposed, and r²SCAN+rVV10, optB88-vdW and RPBE are single points on those structures. optB88-vdW is close kin to rev-vdW-DF2, so their agreement shows little, and RPBE has no dispersion, so it binds large fragments too weakly. A star marks what is adsorbed. Each fragment is alone in its cell on a clean face, where a film that grows is crowded and rough. Energies are electronic, with no zero-point energy unless they say so. The slab is Mo18Si42, with its lowest 27 atoms held, in a cell of 1.07 nm² by 22.5 Å, with a dipole correction. Its k-mesh is 2×2 shifted for structures and 3×3 for energies, which are extrapolated from a Gaussian smearing of 0.2 eV. Each energy had a search for lower electronic states. rev-vdW-DF2's also tested for a magnet, and the other methods have spin only where it found one. Wavenumbers are with the slab held still, so by the reduced mass the stretch of a bond to one of its atoms is too low, by up to about half where that atom is much the lighter. Reactants and products are each at their lowest found, and apart, from runs that aren't among those timed here. Free molecules and solids were relaxed in rev-vdW-DF2 too, in cells and meshes of their own, and each method has one cutoff for them and the slab. Atoms count as bonded within 1.22 times the sum of their covalent radii plus 0.1 Å, and hollows of different stacking aren't told apart.", "search": "The learned potential PET-MAD began 18 scans and 40 guesses with the bonds half made, and refined the lowest, which it also tried at 24 other places. Another learned potential climbed from 32 copies of the lowest tops. DFT tried 4 of the lowest paths, and a lower one may exist. Moves between sites and conformers are taken to be faster than the step. One calculator jumped between all these structures, which is the likely cause of any warning on its trajectory's energy.", "known_errors": ["Against 15 barriers of small molecules on Ru, Rh, Ir and NiAl, derived from measurements (three are those of functionals that match molecular beams, one of them RPBE), the mean absolute error was 0.41 eV (46% of the mean size) in rev-vdW-DF2, 0.50 (55%) in r²SCAN+rVV10, 0.35 (39%) in optB88-vdW and 0.16 (18%) in RPBE. On average rev-vdW-DF2 put the 7 from the gas 0.56 eV (77%) too low, the 5 splittings on the surface 0.29 eV (31%) too low and the 3 recombinations 0.28 eV (22%) too high. In rev-vdW-DF2, 29 differences between them of over 0.2 eV (0.87 on average) were 58% off, and 86% had the right sign. So rev-vdW-DF2 missed our pass mark (0.2 eV and 25%, with differences under 50% off and 85% right in sign). RPBE met it. Trends between faces are barely tested. No measured case had a halogen, a precursor or a large ligand, or was on Mo or a silicide.", "A random 162 steps were searched again on PET-MAD alone, about three times as hard and from another seed. In rev-vdW-DF2 its top was over 0.1 eV lower (about 14% of a typical barrier) in 24, and that much higher in 11. Only 10 of the lower ones were converged saddles that lead to the products, and those were at most 0.5 eV lower.", "As a test of the program alone, VASP made r²SCAN+rVV10 single points on the same structures for 1099 steps of smaller fragments without spin. Its barriers differed from our DFT code's by a mean 0.004 eV (0.6% of their mean size), and by at most 0.03."], "outcome": "The top is a saddle that was converged on DFT's forces, with a negative curvature along its mode. DFT relaxations from its two sides gave the structures before and after it. Those could stop at 0.05 eV/Å, so either may be a shelf and no true minimum.", "top_above_the_reactants_eV": {"rev-vdW-DF2": 0.06, "r²SCAN+rVV10": 0.05, "optB88-vdW": 0.09, "RPBE": 0.17, "range": "0.12 eV, of values near zero (0.04 eV without RPBE)"}, "top_above_the_free_molecule_eV": {"rev-vdW-DF2": -0.23, "r²SCAN+rVV10": -0.24, "optB88-vdW": -0.23, "RPBE": 0.21, "range": "0.45 eV, 198% of their mean size (0.01 eV without RPBE)", "signs": "differ, but only by RPBE's"}, "reaction_energy_eV": {"rev-vdW-DF2": -1.6, "r²SCAN+rVV10": -1.86, "optB88-vdW": -1.6, "RPBE": -1.29, "range": "0.57 eV, 36% of their mean size (0.26 eV without RPBE)", "signs": "agree"}, "rates": {"about": "By transition-state theory, at kT/h over the highest in free energy of the top and the two sides, with no tunnelling, diffusion or count of equivalent paths. Where two fragments meet, a constant is per site, and is to be multiplied by both coverages. The adsorbate's atoms vibrate harmonically on a rigid slab, with imaginary modes and those under 50 cm⁻¹ raised to that, which understates the entropy of what is loosely bound.", "°C": [200, 300, 400], "forward": {"rev-vdW-DF2_zero_point_change_to_the_top_eV": -0.05, "rev-vdW-DF2_prefactor_over_the_top_at_300_°C_per_s": "5.4e+11", "log10_rate_constant_per_s": {"rev-vdW-DF2": [11.6, 11.6, 11.6], "r²SCAN+rVV10": [11.7, 11.7, 11.7], "optB88-vdW": [11.3, 11.3, 11.4], "RPBE": [10.5, 10.7, 10.9], "range": [1.2, 1.0, 0.8], "range_without_RPBE": [0.4, 0.4, 0.3]}}, "backward": {"rev-vdW-DF2_zero_point_change_to_the_top_eV": -0.07, "rev-vdW-DF2_prefactor_over_the_top_at_300_°C_per_s": "1.2e+13", "log10_rate_constant_per_s": {"rev-vdW-DF2": [-3.9, -0.9, 1.2], "r²SCAN+rVV10": [-6.5, -3.1, -0.6], "optB88-vdW": [-4.2, -1.1, 1.0], "RPBE": [-1.7, 0.9, 2.8], "range": [4.8, 4.0, 3.4], "range_without_RPBE": [2.6, 2.2, 1.8]}}, "from_the_gas": {"about": "Of an ideal gas that is trapped at every collision, and then either leaves or takes this step, on 15 sites a nm².", "collisions_per_site_and_s_at_10_Pa": [9000.0, 8200.0, 7500.0], "log10_chance_per_collision": {"rev-vdW-DF2": [-0.3, -0.5, -0.7], "r²SCAN+rVV10": [-0.2, -0.4, -0.6], "optB88-vdW": [-0.2, -0.5, -0.7], "RPBE": [-4.6, -4.2, -3.9], "range": [4.4, 3.8, 3.3], "range_without_RPBE": [0.1, 0.1, 0.1]}}}, "in_rev-vdW-DF2": {"apart": {"HBr*": "no bond to the slab", "Br*": "Br to 1 Mo and 1 Si", "H*": "H to 1 Mo and 1 Si"}, "along_the_path": {"before": {"eV_against_the_top_on_the_structures_mesh": -0.06, "parting_Br1–H2_Å": 1.46, "bonded": "no bond to the slab"}, "top": {"eV_against_the_top_on_the_structures_mesh": 0.0, "parting_Br1–H2_Å": 1.6, "bonded": "Br to 1 Si"}, "after": {"eV_against_the_top_on_the_structures_mesh": -1.32, "parting_Br1–H2_Å": 3.23, "bonded": "Br to 1 Si; H to 1 Mo and 1 Si"}}, "at_the_top": {"bonds_to_the_slab_Å": {"Br1–Si(s)": [2.86]}, "own_bonds_Å": {"Br1–H2": 1.6}, "bader_charge_e": -0.17, "bader_charges_e": {"Br1": -0.26, "H2": 0.09}, "work_function_eV": {"clean": 5.07, "with_it": 5.12}, "largest_move_of_a_slab_atom_Å": 0.14, "wavenumbers_cm-1": "101i 30 65 427 594 928", "structure_Å": "Br1 0.00 0.00 2.07; H2 -0.67 1.23 1.29; Si(s) -0.55 -0.90 -0.58"}}, "notes": ["No barrier was sought between the gas and its adsorbed state."], "notes_on_the_results": {"doubts": ["Br* moves an atom of the slab by 0.8 Å, so it doesn't simply lie on the face as that was cut."]}, "run_times": ["a search for a fragment's poses with the learned potential PET-MAD (62 atoms): 78 s on 16 vCPUs (AMD EPYC).", "a search for a step's saddles with the learned potential PET-MAD (62 atoms): 557 s on 16 vCPUs (AMD EPYC).", "rev-vdW-DF2 search for a saddle and its ends in our DFT code, with the learned potential PET-MAD choosing the steps, 2 runs (62 atoms): 280 to 587 s each on 16 vCPUs (Intel Xeon).", "rev-vdW-DF2 relaxation of a slab in our DFT code (60 atoms): 35 s on 16 vCPUs (Intel Xeon).", "rev-vdW-DF2 single point on a slab in our DFT code, with a search for lower electronic states, 3 runs (60 to 62 atoms): 17 to 268 s each on 16 vCPUs (AMD EPYC, Intel Xeon).", "r²SCAN+rVV10 single point on a slab in our DFT code, with a search for lower electronic states, 2 runs (60 to 62 atoms): 61 to 103 s each on 16 vCPUs (AMD EPYC, Intel Xeon).", "optB88-vdW single point on a slab in our DFT code, with a search for lower electronic states, 2 runs (60 to 62 atoms): 22 to 101 s each on 16 vCPUs (AMD EPYC, Intel Xeon).", "RPBE single point on a slab in our DFT code, with a search for lower electronic states, 2 runs (60 to 62 atoms): 25 to 34 s each on 16 vCPUs (AMD EPYC, Intel Xeon).", "searches for saddles and their ends with a learned potential, and not DFT (62 atoms): 18 s on one shared H100.", "rev-vdW-DF2 force constants of an adsorbate by finite differences in our DFT code (62 atoms): 310 s on 16 vCPUs (Intel Xeon)."]}